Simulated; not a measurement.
{"formula": "Rb2OsCl4F2", "space_group": "I4/mmm", "property": "altermagnetism and spin splitting", "method": {"name": "r²SCAN+rVV10", "program": "dft", "known_error": "Its classing of a given order agreed with a second analysis for all 137 antiferromagnets in our tests, so it is as sure as the calculated order and structure."}, "notes": ["In the calculated order, spins are opposed in all of the Os–Os pairs at 6.70 Å and in none at 6.95 Å. The real crystal's pattern can be another.", "The values leave out spin–orbit coupling.", "The remaining notes are on the crystal's structure and ground state.", "Without a U, the gap in r²SCAN+rVV10 of a compound with moments on an open d shell can be several times too narrow.", "With spin–orbit coupling a gap in r²SCAN+rVV10 is usually too narrow, so it needn't be nearer the real one than the gap without.", "The magnetic orders were compared without spin–orbit coupling, which is strong on Os, and can change which is lowest.", "r²SCAN+rVV10 can choose the wrong magnetic order, or give one to a crystal that really has none."], "caution": "The crystal's structure or ground state is in some doubt; see the notes after the results.", "structure": {"cell": {"a": 6.951, "c": 9.116}, "sites": [["Rb", "4d", 0, 0.5, 0.25], ["Os", "2a", 0, 0, 0], ["Cl", "8h", 0.2396, 0.2396, 0], ["F", "4e", 0, 0, 0.2094]], "relaxed_in": "r²SCAN+rVV10", "starting_structure": "a calculated one, made by putting other elements into a structure from the Materials Project or the Crystallography Open Database and relaxing it with the learned potential PET-OMat"}, "values": {"is_altermagnet": false, "largest_spin_moment_within_a_sphere_μB": 0.95}, "ground_state": {"method": "r²SCAN+rVV10", "program": "dft", "energy_above_hull_meV_per_atom": 7, "magnetic_order": "antiferromagnetic"}, "notes_on_the_results": {"notes": ["It isn't an altermagnet, since a translation takes one spin's atoms to the other's, which makes the two spins' bands the same at every k-point. None of the orders that were searched is one.", "The remaining notes are on the crystal's structure and ground state.", "By the formula's charges, its Os has four 5d electrons, and in an octahedron spin–orbit coupling usually leaves such an ion with no moment (J = 0). So the real crystal may well have no moments on Os, and no order of them. In our tests K₂OsBr₆ and Ba₂YIrO₆ kept their moments even with the coupling, though both are really non-magnetic (Warzanowski et al., doi:10.1103/PhysRevB.108.125120, 2023; and Hammerath et al., arXiv:1707.06027, 2017)."]}}